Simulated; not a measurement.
{"formula": "TaNiGa", "space_group": "F-43m", "property": "shifts of the vibrations at Γ with pressure", "method": {"name": "harmonic modes at Γ, from force constants by perturbation theory in r²SCAN, in cells with 2% less and more volume, with the shape and atoms relaxed", "program": "Our DFT code, with our own scripts for the modes and their slopes", "known_error": "In our tests on 14 insulators without moments, half of 62 measured slopes, all under 10 cm⁻¹ per GPa, were met within 0.4, and nine in ten within 1.1."}, "notes": ["A Grüneisen parameter is −d ln ν/d ln V, and a slope is that times the frequency over the bulk modulus, both at zero pressure and 0 K.", "Polar modes are taken at their transverse frequencies.", "In our tests, two codes' Grüneisen parameters differed by up to 0.15 for lines above 170 cm⁻¹, and mostly by up to 0.4 for those from 90 to 150, and none under 90 was compared.", "The values leave out spin–orbit coupling.", "The remaining notes are on the crystal's structure and ground state.", "In an intermetallic compound, boride, carbide or silicide of a transition metal, the gap in r²SCAN can be too wide as well as too narrow.", "With spin–orbit coupling a gap in r²SCAN is usually too narrow, so it needn't be nearer the real one than the gap without."], "structure": {"cell": {"a": 5.699}, "sites": [["Ta", "4a", 0, 0, 0], ["Ni", "4c", 0.25, 0.25, 0.25], ["Ga", "4b", 0.5, 0.5, 0.5]], "relaxed_in": "r²SCAN", "starting_structure": "a calculated one from the Alexandria database"}, "values": {"highest_mode_slope_cm-1_per_GPa": 2.5, "highest_mode_gruneisen_parameter": 1.65, "least_gruneisen_parameter_of_modes_from_50_cm-1": 1.65, "modes": [{"frequency_cm-1": 203, "symmetry": "T2", "allowed_in": "Raman and infrared", "gruneisen_parameter": 1.83, "slope_cm-1_per_GPa": 2.0, "kinetic_energy_and_motion": "Ga 64%, Ta 34%"}, {"frequency_cm-1": 274, "symmetry": "T2", "allowed_in": "Raman and infrared", "gruneisen_parameter": 1.65, "slope_cm-1_per_GPa": 2.5, "kinetic_energy_and_motion": "Ni 79%"}], "bulk_modulus_GPa": 183}, "ground_state": {"method": "r²SCAN", "program": "our DFT code", "energy_above_hull_meV_per_atom": 0, "magnetic_order": "none"}, "repeats": [{"of": "the vibrations' shifts with pressure", "report": ["The three cells' force constants were calculated again, by displacements in VASP with r²SCAN, which gives a Grüneisen parameter of 1.65 at 274 cm⁻¹. The strained cells and the bulk modulus are the first calculation's, and weren't repeated."]}], "notes_on_the_results": {"notes": ["A separate calculation of its harmonic spectrum, by frozen waves, found no imaginary mode at its own wavevectors."]}, "run_times": {"this_property": ["Our DFT code, r²SCAN relaxation in a fixed cell, 3 runs (3 atoms, 9×9×9 k-mesh, 1 step): 6 s each on 4 vCPUs (AMD EPYC), summing to 18 s.", "Our DFT code, r²SCAN DFPT Γ-point phonons with their ground state, 3 runs (3 atoms, 9×9×9 k-mesh): 19 to 24 s each on 4 vCPUs (Intel Xeon), summing to 67 s.", "Together these used 5.7 vCPU-minutes."]}}